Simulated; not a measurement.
{"formula": "C12H8CoN2O6", "space_group": "C2/c", "property": "Bader charges", "method": {"name": "r²SCAN+rVV10, with Bader's analysis of the density", "program": "our DFT code", "known_error": "In our tests on over 100 crystals, our DFT code's and VASP's mean charges of an element differed by 0.01 e in the median, and by about 0.3 e at most, in perchlorates, where our DFT code's match a calculation with all the electrons."}, "notes": ["Sites are numbered by element in the order of the structure's list, and are given only where an element's atoms differ by 0.05 e or more.", "A Bader charge is not an oxidation state: in a salt it's usually smaller, and in an alloy it also counts how the atoms share the space.", "Our own script averages the atoms' charges, and gives any maximum of the density on a bond between two like atoms of a non-metal or metalloid to those atoms.", "The remaining notes are on the crystal's structure and ground state.", "Without a U, the gap in r²SCAN+rVV10 of a compound with moments on an open d shell can be several times too narrow.", "r²SCAN+rVV10 can choose the wrong magnetic order, or give one to a crystal that really has none."], "values": {"mean_charges_e": {"N": -0.74, "H": 0.14, "Co": 1.43, "C": 0.44, "O": -1.05}, "charges_of_unlike_sites_e": {"C1": 1.72, "C2": 0.43, "C3": 0.01, "C4": 0.02, "C5": 0.43, "C6": 0.02, "O1": -1.26, "O2": -1.24, "O3": -0.67}, "mean_basin_volumes_Å3": {"N": 9.1, "H": 5.6, "Co": 9.2, "C": 9.4, "O": 15.3}}, "structure": {"cell": {"a": 13.872, "b": 5.447, "c": 15.014, "beta": 95.16}, "sites": [["N", "8f", 0.1619, 0.2509, 0.3695], ["H", "8f", 0.0691, 0.3268, 0.4655], ["H", "8f", 0.1245, 0.0231, 0.0614], ["H", "8f", 0.1752, 0.305, 0.1351], ["H", "8f", 0.2413, 0.3417, 0.7222], ["Co", "4e", 0, 0.4241, 0.25], ["C", "8f", 0.0273, 0.0802, 0.7075], ["C", "8f", 0.1246, 0.2013, 0.4479], ["C", "8f", 0.1574, 0.0054, 0.4994], ["C", "8f", 0.231, 0.147, 0.9724], ["C", "8f", 0.232, 0.1062, 0.3405], ["C", "8f", 0.2328, 0.4097, 0.1093], ["O", "8f", 0.0473, 0.128, 0.1772], ["O", "8f", 0.0473, 0.2834, 0.6751], ["O", "8f", 0.1308, 0.4434, 0.3223]], "relaxed_in": "r²SCAN+rVV10", "starting_structure": "a measured one from the Crystallography Open Database"}, "ground_state": {"method": "r²SCAN+rVV10", "program": "our DFT code", "energy_above_hull_meV_per_atom": 314, "magnetic_order": "antiferromagnetic"}, "notes_on_the_results": {"notes": ["The basins leave out 2% of the cell, where the density is under 0.001 electrons per bohr³."]}, "run_times": {"this_property": ["Our DFT code, r²SCAN+rVV10 single point with Bader charges (116 atoms, 48 k-points, spin-polarised): 8.5 min on 16 vCPUs (AMD EPYC)."]}}